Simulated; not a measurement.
{"formula": "FeC2O4·2H2O", "space_group": "C2/c", "property": "relaxed structure and formation energy", "method": {"name": "r²SCAN+U+rVV10 (U = 2.5 eV on Fe)", "program": "dft", "known_error": "On molecular and organic crystals with hydrogen in our tests, none with a Hubbard U, it put 14 formation energies 0.1 eV per atom below their measured enthalpies, and made volumes 5% too small, on average. Its competing phases and elements may have used one too. Put on one zero, their energies agreed within 0.13 meV per atom in nine of ten, but about one magnetic run in fifty ended in another state."}, "notes": ["DFT took every step of the relaxation. No distortion of lower symmetry was looked for, except any that an order of spins or orbitals brings, so the crystal may be unstable against one.", "The hull is built from a list of measured and predicted phases of these elements, in the same method. Most of those were relaxed by a learned potential and then loosely by DFT, which in a few left the potential's cell as it was.", "The energies of the metals with a U, and of O₂, F₂ and Cl₂, each have a shift that is fitted to measured formation enthalpies.", "The formation energy leaves out zero-point energy, which matters with so much hydrogen.", "A label such as H1 counts that element's sites, in the structure's order.", "The formation energy is relative to Fe's fitted energy, H₂ molecules, graphite and O₂'s fitted energy.", "Our list of phases has no other structure of this formula, so none was compared.", "Its gap is called direct or indirect in the zone of the magnetic cell, which is twice as large as the crystal's primitive cell and folds its bands.", "In our tests on oxides, the gap in r²SCAN with a U missed measured ones by 0.5 eV on average, and was about as often too wide as too narrow.", "r²SCAN+U+rVV10 can choose the wrong magnetic order, or give one to a crystal that really has none."], "caution": "Some of these results are doubtful; see the notes after them.", "structure": {"cell": {"a": 11.026, "b": 5.555, "c": 9.374, "beta": 124.17}, "sites": [["Fe", "4e", 0, 0.0571, 0.25], ["H", "8f", 0.1729, 0.1575, 0.1445], ["H", "8f", 0.2731, -0.123, 0.8472], ["C", "8f", 0.051, 0.4418, 0.8499], ["O", "8f", 0.0878, 0.3568, 0.4232], ["O", "8f", 0.0882, 0.24, 0.9217], ["O", "8f", 0.1891, 0.0576, 0.2396]], "relaxed_in": "r²SCAN+U+rVV10 (U = 2.5 eV on Fe)", "before_relaxation": {"source": "a measured one from the Crystallography Open Database", "space_group": "C2/c", "cell": {"a": 12.065, "b": 5.559, "c": 9.798, "beta": 127.89}, "sites": [["Fe", "4e", 0, 0.0793, 0.25], ["H", "8f", 0.1479, 0.0242, 0.1437], ["H", "8f", 0.2404, 0.0159, 0.8249], ["C", "8f", 0.0511, 0.4169, 0.851], ["O", "8f", 0.0875, 0.3788, 0.4238], ["O", "8f", 0.088, 0.2173, 0.9237], ["O", "8f", 0.1725, 0.0779, 0.2434]]}}, "values": {"formation_energy_eV_per_atom": -1.24, "energy_above_hull_meV_per_atom": 41, "band_gap_eV": 2.03, "gap_is_direct": true, "least_direct_gap_eV": 2.03, "density_g_per_cm3": 2.52, "volume_Å3_per_atom": 9.14, "magnetic_order": "antiferromagnetic", "kind_of_order_is_decided_in_this_method": true, "net_moment_μB_per_formula_unit": 0.0, "dimensions_of_bonding": 1, "is_polar": false, "nearest_neighbours_Å": {"H–O": 0.98, "C–O": 1.25, "Fe–O": 2.12}, "neighbours": {"Fe": "6 O (2 at 2.12 and 4 at 2.14 Å) [FeO₆ octahedron, angles 78 to 102°]", "H1 and H2": "1 O at 0.98 Å, facing 1 O at 1.80 to 1.81 Å (O–H···O 156 to 158°)", "C": "2 O at 1.25 Å (127° apart) and 1 C at 1.55 Å", "O1 and O2": "1 C at 1.25 Å and 1 Fe at 2.12 to 2.14 Å (C–O–Fe 114 to 115°)", "O3": "2 H at 0.98 Å (108° apart) and 1 Fe at 2.14 Å"}, "lowest_mixture_of_other_formulas": [{"formula": "H2O", "space_group": "R-3", "share_of_atoms": 0.462, "formation_energy_eV_per_atom": -1.085, "structure_is_from": "the Materials Project"}, {"formula": "FeCO3", "space_group": "C2/c", "share_of_atoms": 0.385, "formation_energy_eV_per_atom": -1.604, "structure_is_from": "the Materials Project"}, {"formula": "CO2", "space_group": "Pa-3", "share_of_atoms": 0.115, "formation_energy_eV_per_atom": -1.419, "structure_is_from": "the Materials Project"}, {"formula": "C", "share_of_atoms": 0.038}], "energy_above_that_mixture_meV_per_atom": 41}, "measured": ["Measured at an unlisted temperature: a = 12.011 Å, b = 5.557 Å, c = 9.707 Å and β = 126.92° (Echigo and Kimata, Physics and Chemistry of Minerals 35, 467, 2008; COD 9017265). The relaxed volume is 8.3% smaller. In the measured cell, the relaxed fractional coordinates put every atom within 0.24 Å of its measured place.", "The calculation began from the structure of COD 7218522 (Tominaka and Cheetham, RSC Advances, 2014, doi:10.1039/C4RA11473F).", "Measured: volume 9.96 Å³/atom (diffraction).", "Measured: volume 9.97 Å³/atom (293 K, diffraction)."], "notes_on_the_results": {"notes": ["Its volume ends 8% smaller and its cell's a ends 9% shorter than in the measured structure from which it began. The calculation leaves out thermal and zero-point expansion.", "The strongest bonds, judged by their lengths, form chains, and the shortest contact between those is H–O at 1.80 Å. Between atoms other than H it is O–O at 2.72 Å.", "Started from a learned potential's guess instead, DFT ends with 22 of the 26 atoms over 0.15 Å from the places that are given, by up to 0.76 Å for O, in a cell that is strained by up to 4%. That is 35 meV lower for all 26 atoms together, though on another k-mesh.", "Occupations of the d shells' natural orbitals, out of 1 for each spin, with U = 2.5 eV on Fe: Fe, majority 1.00 × 5 and minority 0.99, 0.10 × 2, 0.03, 0.02.", "The electrons with a U may settle in several states, and this is the lowest that a search found in this cell."]}, "run_times": {"relaxation_and_ground_state": ["The learned potential PET-OMat, first guess at the structure, which DFT may not use (26 atoms): 15 s on 4 vCPUs (AMD EPYC).", "r²SCAN+U+rVV10 single point, 40 runs (spin-polarised): from 7 s (26 atoms, 48 k-points, light settings) to 29 s (52 atoms, 24 k-points, light settings) on 16 vCPUs (AMD EPYC), summing to 9.4 min.", "r²SCAN+U+rVV10 single point, 2 runs (26 atoms, 48 k-points, light settings): 10 to 12 s each on 4 vCPUs (AMD EPYC).", "r²SCAN+U+rVV10 search for the lowest filling of the orbitals, 2 runs (26 atoms, 12 k-points, spin-polarised, light settings): 3.0 to 4.5 min each on 4 vCPUs (AMD EPYC).", "r²SCAN+U+rVV10 search for the lowest filling of the orbitals, 2 runs (52 atoms, 6 k-points, spin-polarised, light settings): 21 to 27 s each on 16 vCPUs (AMD EPYC).", "r²SCAN+U+rVV10 relaxation, 13 runs (spin-polarised): from 13 s (26 atoms, 30 k-points, 2 steps) to 95 s (52 atoms, 96 k-points, 5 steps) on 16 vCPUs (AMD EPYC), summing to 8.3 min.", "r²SCAN+U+rVV10 single point with band energies, 2 runs (52 atoms, 96 k-points, spin-polarised): 40 s (bands at 8 k-points) and 79 s (bands at 116 k-points) on 16 vCPUs (AMD EPYC).", "Together these used 6.0 vCPU-hours."]}}